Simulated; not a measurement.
{"material": "amorphous SiO₂/largely crystalline HfO₂ with an oxide layer of 75% Li and 25% Eu", "family": "dipole layers between amorphous silica and largely crystalline hafnia", "design": {"dopant": "Li", "codopant": "Eu", "share": 25}, "added_cations_1e14_per_cm2": {"Eu": 1.81, "Li": 5.44}, "method": "Learned potentials made this structure. NEP89 quenched the two films, and PET-MAD relaxed them, and then, with every mass set to 25 u, melted the middle of the stack at 5000 K, held it at 3200 K for 4.5 ps, cooled it to 1400 K in 9 ps and then to 100 K, and relaxed it. r²SCAN in VASP at 420 eV (PAW, Γ point, dipole correction) then relaxed it for up to 12 steps, towards 0.12 eV/Å. Atoms tagged 0 stayed where the potentials put them, and those tagged 2 moved as one body. A threshold shift is the vacuum step of a blank, which is the same stack with a layer of HfO₂, less this stack's. The learned potential is poor for open 4f shells, so it melted Y in place of Eu, and only the DFT relaxation tells the two apart. There Eu is trivalent, with its 4f electrons held in the core, so their levels are left out of the gap. Our DFT code has no PAW file of Eu, Gd or Yb with 4f in the core, so VASP calculated these cells. The undoped ones are our DFT code's.", "check_against_measurements": "This method missed its check: for six elements, differences between mean shifts were 0.32 V off, where 0.25 was allowed and predicting no change gives 0.44. That supports a large change's direction, and not its size. The other quantities are unchecked. No measured shift was compared for Eu. No measured shift was compared for Li.", "limits": "There is no silicon channel, gate metal or fixed charge, and the layer was put at the interface by hand. The potentials have no explicit long-range electrostatics. PET-MAD's energies favour large dipoles more than r²SCAN's do, so it probably exaggerates differences between layers. The slab's free faces can set its gap. The melt's height is fixed by an assumed volume for each oxide, which the added thickness mostly repeats.", "note": "This is one small glass. Its step scatters from glass to glass by 0.6 to 1.2 V, depending on the layer, so only the mean of many is a prediction. A state's shares are of its weight inside VASP's PAW spheres, and another division would give other shares.", "zero_of_the_shifts": "The blank only adds HfO₂ to HfO₂, which should shift nothing, yet its vacuum step lies 0.26 ± 0.05 V from that of the stack with no layer, for an unknown cause. So the zero of these shifts is unsure by about that much, and those from the blank were mostly more negative than the measured ones.", "threshold_shift_of_all_cells_V": {"mean": -0.708, "standard_error": 0.075, "cells": 128, "mean_from_the_stack_with_no_layer": -0.443}, "r2SCAN": {"vacuum_step_hafnia_less_silica_eV": -0.873, "slab_gap_eV": 4.193, "highest_filled_state_shares": {"O": 0.96, "Si": 0.03, "Hf": 0.0, "Li": 0.01, "Eu": 0.0}, "lowest_empty_state_shares": {"O": 0.14, "Si": 0.0, "Hf": 0.85, "Li": 0.0, "Eu": 0.01}, "threshold_shift_V": -0.817, "largest_force_left_eV_per_angstrom": 0.084, "dopants": {"Eu": {"effective_coordination_number": 4.39, "oxygen_bond_angstrom": 2.238, "share_of_its_oxygens_on_Si": 0.44, "share_of_its_oxygens_on_Hf": 0.67}, "Li": {"effective_coordination_number": 2.96, "oxygen_bond_angstrom": 1.989, "share_of_its_oxygens_on_Si": 0.59, "share_of_its_oxygens_on_Hf": 0.65}}, "Si_O_Si_bridges": 41, "oxygens_on_one_Si": 14, "O_O_bonds": 0}, "structure_from_the_learned_potentials": {"cell_angstrom": [10.5, 10.5, 28.0], "elements": "O O O O O O O O O Si O O Si Si O Si Si Si O O O O O O O Si O O O O O Si O O O O O O O O O O Si Si Si O Si O O O Si O O O Si Si O O Si Si Si O Si O Si Si O O Si O Si Si O Hf O O O O O O O Hf Hf O O O Hf Hf O Hf O O O Hf Hf O Hf O O O Hf O O O O O O Hf O O O O Hf O O Hf O Hf Hf O O O O Hf O Hf O O O O O Hf O Hf Hf O Hf Hf O Hf O Hf O O O Li Li Li O Li Li Li Eu O O O Eu O", "tags": "10010001001010111010110111011000110111100011001000000010111011111011000022212112122111212112221111111212121121222111112212211211122222122122212211111111111111", "positions_angstrom": [[1.08, 1.257, 10.096], [7.977, 2.748, 6.858], [0.426, 9.484, 7.44], [2.848, 9.931, 12.093], [2.584, 2.646, 5.73], [4.185, 0.449, 6.191], [9.515, 9.741, 5.253], [1.416, 5.702, 9.726], [2.039, 4.202, 7.756], [7.746, 1.691, 8.053], [0.302, 10.18, 12.202], [6.371, 1.012, 7.596], [2.151, 0.42, 9.333], [0.568, 9.525, 5.814], [6.094, 7.881, 13.759], [5.226, 4.733, 9.638], [1.484, 5.942, 11.319], [9.56, 9.828, 8.228], [6.045, 0.366, 10.279], [1.297, 8.131, 5.316], [8.552, 6.132, 10.138], [4.972, 3.087, 9.774], [8.597, 4.931, 5.616], [9.151, 8.099, 11.89], [7.515, 2.279, 9.532], [1.07, 10.396, 15.557], [0.085, 3.268, 6.228], [1.774, 3.806, 14.381], [4.452, 8.634, 10.542], [8.351, 9.051, 7.472], [9.152, 0.88, 8.058], [5.559, 10.349, 6.849], [1.869, 0.422, 14.234], [10.499, 5.933, 11.974], [2.138, 6.81, 7.492], [2.006, 9.27, 9.666], [9.634, 9.474, 9.79], [6.225, 2.39, 11.925], [2.02, 0.454, 16.746], [9.245, 4.48, 8.2], [2.243, 1.184, 7.883], [7.773, 6.522, 7.567], [8.988, 6.518, 11.661], [2.836, 8.76, 10.97], [9.147, 3.828, 6.692], [1.614, 5.299, 5.433], [5.4, 8.729, 14.998], [8.038, 7.598, 5.231], [1.598, 0.23, 5.48], [6.657, 4.666, 8.827], [1.607, 3.85, 6.238], [4.051, 5.562, 8.75], [10.165, 6.702, 6.596], [6.602, 9.758, 5.71], [6.12, 2.047, 10.368], [1.216, 6.734, 6.157], [2.008, 2.014, 12.348], [6.129, 7.917, 16.312], [4.914, 9.929, 9.596], [2.69, 1.112, 6.313], [2.438, 3.443, 12.949], [2.316, 7.331, 11.551], [9.47, 9.635, 11.414], [3.742, 0.525, 9.659], [1.668, 0.438, 12.608], [8.066, 5.465, 8.748], [2.187, 4.615, 11.863], [8.271, 0.02, 11.915], [8.619, 6.443, 6.194], [5.19, 9.317, 8.081], [2.451, 5.576, 8.505], [8.099, 9.102, 5.86], [5.548, 3.851, 20.952], [4.079, 7.351, 22.339], [2.783, 2.104, 22.714], [6.578, 5.892, 19.02], [5.225, 9.101, 22.765], [0.728, 6.842, 17.097], [9.383, 4.908, 18.533], [8.078, 3.852, 20.762], [3.992, 3.601, 13.382], [6.665, 5.601, 21.243], [1.414, 2.104, 21.239], [4.371, 0.984, 18.349], [6.936, 2.144, 19.166], [3.913, 6.368, 17.877], [1.415, 9.103, 21.237], [7.548, 4.166, 18.638], [10.476, 2.101, 22.766], [2.669, 0.172, 18.589], [7.911, 5.915, 12.71], [2.784, 9.106, 22.712], [2.782, 5.607, 22.713], [4.078, 0.351, 22.342], [0.405, 3.507, 18.276], [7.39, 0.697, 16.973], [3.378, 4.64, 18.685], [1.311, 8.94, 19.097], [4.726, 2.461, 15.721], [3.824, 8.866, 17.956], [7.18, 6.357, 14.508], [2.828, 7.353, 20.755], [10.054, 0.426, 15.602], [5.223, 5.6, 22.765], [9.26, 8.892, 18.147], [8.033, 5.604, 22.718], [5.069, 3.779, 18.131], [5.712, 1.989, 17.425], [0.298, 3.853, 20.953], [9.496, 1.831, 18.256], [0.299, 7.353, 20.952], [10.477, 9.103, 22.765], [9.329, 7.352, 22.345], [7.906, 2.242, 14.457], [2.694, 6.042, 15.391], [3.785, 4.247, 15.309], [8.984, 6.482, 15.299], [2.67, 7.693, 16.537], [4.077, 3.85, 22.343], [8.079, 0.352, 20.76], [1.103, 8.786, 15.644], [8.035, 2.104, 22.72], [8.08, 7.351, 20.76], [8.9, 2.004, 16.126], [1.604, 2.044, 19.132], [6.666, 2.103, 21.245], [6.663, 9.188, 19.088], [3.816, 8.549, 15.155], [7.405, 3.398, 16.812], [2.828, 0.353, 20.756], [5.55, 0.353, 20.953], [9.331, 0.351, 22.343], [0.3, 0.352, 20.949], [1.414, 5.604, 21.239], [5.525, 7.723, 18.259], [5.225, 2.102, 22.769], [6.666, 9.102, 21.242], [8.28, 0.132, 18.647], [5.552, 7.352, 20.952], [9.328, 3.852, 22.346], [8.034, 9.105, 22.718], [10.461, 7.459, 18.77], [2.826, 3.853, 20.758], [10.476, 5.603, 22.767], [5.654, 10.295, 14.744], [5.459, 4.09, 12.337], [9.782, 8.182, 16.025], [3.842, 0.672, 15.148], [5.709, 5.056, 14.921], [6.542, 3.373, 15.107], [5.41, 7.148, 11.714], [0.823, 2.77, 9.145], [0.47, 5.349, 15.425], [10.289, 3.494, 16.346], [1.4, 5.37, 19.187], [5.336, 5.44, 11.054], [6.924, 0.839, 13.238], [2.35, 3.966, 17.163]]}, "structure_after_r2SCAN": {"cell_angstrom": [10.5, 10.5, 28.0], "elements": "O O O O O O O O O Si O O Si Si O Si Si Si O O O O O O O Si O O O O O Si O O O O O O O O O O Si Si Si O Si O O O Si O O O Si Si O O Si Si Si O Si O Si Si O O Si O Si Si O Hf O O O O O O O Hf Hf O O O Hf Hf O Hf O O O Hf Hf O Hf O O O Hf O O O O O O Hf O O O O Hf O O Hf O Hf Hf O O O O Hf O Hf O O O O O Hf O Hf Hf O Hf Hf O Hf O Hf O O O Li Li Li O Li Li Li Eu O O O Eu O", "tags": "10010001001010111010110111011000110111100011001000000010111011111011000022212112122111212112221111111212121121222111112212211211122222122122212211111111111111", "positions_angstrom": [[1.039, 1.181, 10.061], [7.977, 2.748, 6.858], [0.426, 9.484, 7.44], [2.853, 9.83, 12.094], [2.584, 2.646, 5.73], [4.185, 0.449, 6.191], [9.515, 9.741, 5.253], [1.423, 5.665, 9.73], [2.039, 4.202, 7.756], [7.746, 1.691, 8.053], [0.305, 10.132, 12.213], [6.371, 1.012, 7.596], [2.139, 0.362, 9.323], [0.568, 9.525, 5.814], [6.149, 7.875, 13.795], [5.228, 4.73, 9.644], [1.499, 5.853, 11.329], [9.56, 9.828, 8.228], [6.026, 0.365, 10.298], [1.297, 8.131, 5.316], [8.552, 6.1, 10.155], [4.982, 3.08, 9.79], [8.597, 4.931, 5.616], [9.223, 8.041, 11.872], [7.52, 2.27, 9.534], [1.174, 10.11, 15.584], [0.085, 3.268, 6.228], [1.848, 3.694, 14.382], [4.474, 8.601, 10.542], [8.351, 9.051, 7.472], [9.152, 0.88, 8.058], [5.559, 10.349, 6.849], [1.908, 0.245, 14.272], [10.512, 5.846, 11.981], [2.138, 6.81, 7.492], [2.025, 9.203, 9.651], [9.624, 9.451, 9.785], [6.284, 2.389, 11.94], [2.179, 0.112, 16.763], [9.245, 4.48, 8.2], [2.243, 1.184, 7.883], [7.773, 6.522, 7.567], [9.008, 6.466, 11.68], [2.85, 8.678, 10.957], [9.147, 3.828, 6.692], [1.614, 5.299, 5.433], [5.454, 8.62, 15.104], [8.038, 7.598, 5.231], [1.598, 0.23, 5.48], [6.657, 4.666, 8.827], [1.607, 3.85, 6.238], [4.051, 5.562, 8.75], [10.165, 6.702, 6.596], [6.602, 9.758, 5.71], [6.138, 2.047, 10.39], [1.216, 6.734, 6.157], [2.031, 1.896, 12.381], [6.256, 7.725, 16.324], [4.912, 9.913, 9.606], [2.69, 1.112, 6.313], [2.488, 3.336, 12.939], [2.334, 7.248, 11.547], [9.483, 9.588, 11.415], [3.724, 0.49, 9.66], [1.689, 0.326, 12.658], [8.066, 5.465, 8.748], [2.202, 4.519, 11.864], [8.255, -0.064, 11.922], [8.619, 6.443, 6.194], [5.19, 9.317, 8.081], [2.451, 5.576, 8.505], [8.099, 9.102, 5.86], [5.782, 3.581, 20.958], [4.312, 7.081, 22.345], [3.016, 1.834, 22.72], [6.793, 5.621, 19.044], [5.459, 8.831, 22.771], [0.848, 6.634, 17.213], [9.562, 4.598, 18.538], [8.312, 3.582, 20.768], [4.047, 3.485, 13.354], [6.898, 5.331, 21.249], [1.648, 1.834, 21.246], [4.535, 0.696, 18.192], [7.129, 1.819, 19.166], [4.132, 6.078, 17.855], [1.649, 8.833, 21.243], [7.722, 3.877, 18.673], [10.71, 1.831, 22.772], [2.849, -0.057, 18.614], [7.928, 5.915, 12.751], [3.017, 8.836, 22.718], [3.016, 5.337, 22.719], [4.312, 0.081, 22.348], [0.601, 3.254, 18.269], [7.577, 0.496, 16.953], [3.589, 4.363, 18.681], [1.488, 8.7, 19.115], [4.901, 2.374, 15.713], [3.998, 8.571, 18.058], [7.197, 6.328, 14.569], [3.062, 7.083, 20.761], [10.162, 0.157, 15.685], [5.457, 5.33, 22.771], [9.427, 8.728, 18.184], [8.266, 5.334, 22.725], [5.308, 3.484, 18.233], [5.888, 1.767, 17.361], [0.532, 3.584, 20.959], [9.684, 1.613, 18.27], [0.533, 7.083, 20.958], [10.71, 8.833, 22.771], [9.563, 7.082, 22.351], [8.061, 2.071, 14.474], [2.789, 5.864, 15.473], [3.866, 4.097, 15.291], [8.986, 6.391, 15.37], [2.779, 7.468, 16.647], [4.311, 3.58, 22.349], [8.312, 0.083, 20.766], [1.189, 8.498, 15.638], [8.268, 1.835, 22.726], [8.314, 7.082, 20.767], [9.063, 1.794, 16.126], [1.818, 1.776, 19.134], [6.899, 1.833, 21.251], [6.85, 8.925, 19.103], [3.888, 8.342, 15.268], [7.582, 3.168, 16.833], [3.062, 0.083, 20.762], [5.784, 0.083, 20.959], [9.565, 0.081, 22.349], [0.533, 0.083, 20.955], [1.647, 5.334, 21.245], [5.692, 7.473, 18.299], [5.459, 1.832, 22.775], [6.9, 8.832, 21.248], [8.417, -0.031, 18.656], [5.786, 7.082, 20.958], [9.562, 3.582, 22.352], [8.268, 8.835, 22.724], [10.57, 7.298, 18.84], [3.059, 3.583, 20.764], [10.709, 5.333, 22.773], [5.653, 10.207, 14.972], [5.534, 4.097, 12.375], [9.799, 8.1, 16.126], [3.845, 0.546, 15.396], [5.795, 4.955, 14.913], [6.723, 3.303, 15.14], [5.489, 7.135, 11.771], [0.911, 2.678, 9.038], [0.497, 5.243, 15.437], [10.469, 3.267, 16.355], [1.639, 5.032, 19.198], [5.344, 5.438, 11.061], [6.867, 0.745, 13.283], [2.61, 3.676, 17.144]]}, "run_times": ["melt and quench of 2 cells with the learned potential PET-MAD, 64 runs (158 atoms): 2,385 to 8,023 s each on 4 vCPUs (AMD EPYC, Intel Xeon).", "r²SCAN relaxation in VASP, 128 runs (158 atoms): 841 to 3,343 s each on 16 vCPUs (AMD EPYC, Intel Xeon).", "HSE06 single point in VASP, 4 runs (158 atoms): 1,158 to 1,667 s each on 16 vCPUs (AMD EPYC, Intel Xeon)."]}